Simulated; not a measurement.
{"property": "hyperfine couplings of a paramagnetic defect, as ESR and ENDOR would see them", "host": "α-Al₂O₃", "formula": "Al2O3", "defect": "C on a site of Al next to Ge on a site of Al", "symbol": "C_Al–Ge_Al", "charge": 1, "spin_S": "1/2", "method": "Every coupling is calculated by DFT, and not measured, in the plane-wave PAW program VASP 6.6.1 (a patched build), with the tensors as in Szász, Hornos, Marsman and Gali (Phys. Rev. B 88, 075202). Each is under its method's name: the screened hybrid HSE06; DD-PBE0, an unscreened hybrid with a share of 1/ε∞ = 0.322 of exact exchange (with ε∞ from r²SCAN in our DFT code); the meta-GGA r²SCAN; or the GGA PBEsol. With less exact exchange a trapped carrier tends to spread further. The cell has 190 sites, on r²SCAN's lattice from our DFT code, with the Γ point alone, a cutoff of 400 eV and the PAW files Al_GW, C, Ge_d_GW and O. The starting structure and the spin came from an earlier search over sites, shapes and spins, in r²SCAN and HSE06 in our DFT code. HSE06 relaxed it at that spin, aiming at forces under 0.05 eV/Å. Each method was then made self-consistent at that one structure and spin, from HSE06's orbitals. The contact term includes VASP's perturbative term for the core's polarisation at C and O, which VASP finds with a GGA's potential in every method. It leaves out the frozen core's polarisation at Al and Ge. The calculation is scalar-relativistic, with no spin–orbit coupling, and so has no g shift and no orbital term. It has no vibrations either. Nuclear spins, moments and abundances are from EasySpin's table, after Stone (IAEA INDC(NDS)-0658 and 0650).", "lab_check": "For nuclei other than transition-metal guests' own, the method passed its check against 73 measured couplings of 45 centres: HSE06's median error in a coupling's size was 7%, with 65 within 30%. DD-PBE0's was 7%, r²SCAN's 10% and PBEsol's 19%. HSE06's median error in 16 measured quadrupole couplings' sizes was 8%, and 58 of 71 centres had the point group of their source's model. Signs weren't checked, and many of the measured values were read from abstracts or from others' tables. Another 8 measured centres have no finished calculation.", "known_error": "In tests in HSE06 on a few centres, the largest coupling of the atom with the most spin changed by up to 7% in a cell twice as large (5 centres, in SiC, AlN, Si₃N₄ and HfO₂), by up to 3% with a higher cutoff and finer grids (9 centres), and by under 1% when relaxed further (10). In the first two of those tests, weaker couplings changed by up to 11% and 6%. All of those were at the Γ point. For five more centres in smaller cells of InGaZnO₄, In₂O₃ and ZnO, three of them at a mean-value point, the higher cutoff and finer grids changed none by over 4%. In narrower gaps the spin reaches further, and the errors are larger: for Se⁺ in Si, in PBEsol, 512 sites on a mesh changed the nearest Si's coupling by about 20%, and a weaker one by over a factor of two. Each PAW file was tested on a few small radicals or free ions, against all-electron X2C in PySCF in the same functional, with the coupling's operator by our own code. Each isotope below has VASP's error in a for the worst test with s-like spin, and for the worst with pure p or d spin, whose a comes from polarisation alone, where there was such a test. Those errors are percentages of the all-electron HSE06 value, and a positive one lies on the side away from zero. With p or d spin, much of r²SCAN's and PBEsol's difference from HSE06 in a is this error in the core's treatment, so b and the atoms' spins compare the functionals more fairly. The field gradients weren't tested in that way. Quadrupole couplings of B, Zn, Ga, Ge and In may be somewhat off. Searching 61 defects again, with three times the random moves, found a lower state at 7 of their 183 stable charges (4%).", "definitions": "Couplings are for H = S·A·I, with the state's whole spin S, and include the sign of the isotope's magnetic moment. The isotropic part a is the contact term. The axial part b is half of the dipolar principal value of largest size, so an axial tensor has a + 2b along its axis and a − b across it. At g = 2, 28.0 MHz splits a line by 1 mT. Vzz is the electric field gradient's principal value of largest size, and η is |Vxx − Vyy|/|Vzz|. In the methods other than HSE06, b and Vzz are from the principal values whose axes lie nearest to HSE06's. An atom's spin is the net spin, in electrons, of all the space that is nearer to it than to any other atom, so a vacancy's is shared among its neighbours. The parts by angular momentum are those within its PAW sphere, which misses much of a diffuse orbital and can take in some of a neighbour's. Places are in Å from the defect's middle. They and the axes are in the Cartesian frame of the primitive cell below. A small v is a vacancy.", "notes": ["The quadrupole coupling of Al may be somewhat too small, through its PAW file."], "structure_in_HSE06": {"in_words": "One C lies between the sites, with 3 O at 1.39 Å. One Ge lies on a 6-fold site of Al, with 6 O at 1.85 to 1.93 Å. A 6-fold site of Al is empty, 1.12 Å from the C and 2.48 Å from the Ge. Those two atoms are 3.60 Å apart.", "atoms_as_element_x_y_z_spin": ["C 0.00 0.00 1.57 0.67", "Ge 0.00 0.00 -2.03 0.00", "O -1.37 -0.05 1.35 0.07", "O 0.73 -1.16 1.35 0.07", "O 0.64 1.21 1.35 0.07", "O -0.76 -1.34 -1.00 0.00", "O -0.78 1.33 -1.00 0.00", "O 1.54 0.01 -1.00 0.00", "O 0.91 1.37 -3.05 0.00", "O 0.73 -1.47 -3.05 0.00", "O -1.64 0.10 -3.04 0.00", "O -0.93 1.41 3.51 0.02", "O -0.76 -1.51 3.51 0.02", "O 1.69 0.10 3.51 0.02"]}, "spin_on_all_atoms_by_element": {"HSE06": {"Al": 0.05, "C": 0.68, "Ge": 0.0, "O": 0.28}, "DD-PBE0": {"Al": 0.05, "C": 0.69, "Ge": 0.0, "O": 0.27}, "r²SCAN": {"Al": 0.05, "C": 0.69, "Ge": 0.0, "O": 0.27}, "PBEsol": {"Al": 0.06, "C": 0.63, "Ge": 0.0, "O": 0.31}}, "isotopes": {"¹³C": {"I": "1/2", "γ/2π_MHz/T": 10.708, "natural_abundance_percent": 1.07, "tests_on_radicals": {"with s-like spin": {"all_electron_a_in_HSE06_MHz": 288, "VASP's_error_percent": {"HSE06": 1, "r²SCAN": 9, "PBEsol": 5}}, "with pure p spin": {"all_electron_a_in_HSE06_MHz": 83.2, "VASP's_error_percent": {"HSE06": 5, "r²SCAN": 40, "PBEsol": 19}}, "VASP's_error_in_b_in_HSE06_percent": 3}}, "⁷³Ge": {"I": "9/2", "γ/2π_MHz/T": -1.49, "Q_barn": -0.19, "natural_abundance_percent": 7.73, "tests_on_radicals": {"with s-like spin": {"all_electron_a_in_HSE06_MHz": -209, "VASP's_error_percent": {"HSE06": -3, "r²SCAN": -4, "PBEsol": 0}}, "with pure p spin": {"all_electron_a_in_HSE06_MHz": -60.2, "VASP's_error_percent": {"HSE06": -12, "r²SCAN": -18, "PBEsol": 1}}, "VASP's_error_in_b_in_HSE06_percent": -1}}, "¹⁷O": {"I": "5/2", "γ/2π_MHz/T": -5.774, "Q_barn": -0.0256, "natural_abundance_percent": 0.038, "tests_on_radicals": {"with s-like spin": {"all_electron_a_in_HSE06_MHz": -275, "VASP's_error_percent": {"HSE06": 3, "r²SCAN": 15, "PBEsol": 6}}, "with pure p spin": {"all_electron_a_in_HSE06_MHz": -58.8, "VASP's_error_percent": {"HSE06": 5, "r²SCAN": 69, "PBEsol": 19}}, "VASP's_error_in_b_in_HSE06_percent": 2}}, "²⁷Al": {"I": "5/2", "γ/2π_MHz/T": 11.103, "Q_barn": 0.1466, "natural_abundance_percent": 100.0, "tests_on_radicals": {"with s-like spin": {"all_electron_a_in_HSE06_MHz": 640, "VASP's_error_percent": {"HSE06": -1, "r²SCAN": -5, "PBEsol": 0}}, "with pure p spin": {"all_electron_a_in_HSE06_MHz": -118, "VASP's_error_percent": {"HSE06": 4, "r²SCAN": 11, "PBEsol": -4}}, "VASP's_error_in_b_in_HSE06_percent": 0}}}, "about_the_shells": "No symmetry was imposed on the runs. The approximate point group has those of the crystal's operations that keep the nearby atoms within 0.07 Å (0.2 Å in a flexible network, if its bonds match), and the main spins and their couplings within 15%, in HSE06 or on a mesh if one was run. Spins and tensors are averaged over it, since the supercell and its k-point often have less symmetry than the defect. Where they split like nuclei by more than that, the group found is too low. A shell is the nuclei of one element that lie about as far from the defect's middle and whose principal values match within about 5% of the largest, by symmetry or by chance. Its values are their mean, and its place, neighbours and axis are those of one of them. Only the defect's own atoms, those with the most spin and the most strongly coupled are given, and none that lies nearly as close to the defect's image in the next cell. The values are for one frozen structure, whose spin can be gathered on fewer atoms than ESR finds. A real centre that hops or tunnels between like distortions shows their average, and one on another of the host's sites may differ.", "approximate_point_group": "C3", "shells": [{"nucleus": "¹³C", "count": 1, "role": "the defect's own and the one with the most spin in HSE06", "place_Å": "0.00 0.00 1.57", "neighbours": "3 O at 1.39 Å", "spin_on_each_atom": {"HSE06": 0.675, "DD-PBE0": 0.685, "r²SCAN": 0.685, "PBEsol": 0.626}, "spin_in_its_sphere_in_HSE06": {"s": 0.063, "p": 0.398}, "isotropic_a_MHz": {"HSE06": 381, "DD-PBE0": 392, "r²SCAN": 436, "PBEsol": 328}, "core's_part_of_a_in_HSE06_MHz": -87.9, "axial_b_MHz": {"HSE06": 80.0, "DD-PBE0": 81.1, "r²SCAN": 83.7, "PBEsol": 73.6}, "principal_values_in_HSE06_MHz": [541, 301, 301], "axis_of_b_in_HSE06": "0.00 0.00 1.00"}, {"nucleus": "⁷³Ge", "count": 1, "role": "the defect's own", "place_Å": "0.00 0.00 -2.03", "from_the_nearest_atom_with_the_most_spin_Å": 3.6, "neighbours": "6 O at 1.85 to 1.93 Å", "spin_on_each_atom": {"HSE06": 0.0, "DD-PBE0": 0.0, "r²SCAN": 0.0, "PBEsol": 0.0}, "isotropic_a_MHz": {"HSE06": -0.47, "DD-PBE0": -0.39, "r²SCAN": -0.63, "PBEsol": -1.13}, "axial_b_MHz": {"HSE06": -0.04, "DD-PBE0": -0.04, "r²SCAN": -0.05, "PBEsol": -0.05}, "principal_values_in_HSE06_MHz": [-0.56, -0.42, -0.42], "quadrupole_coupling_eQVzz/h_MHz": {"HSE06": -6.8, "DD-PBE0": -7.1, "r²SCAN": -6.06, "PBEsol": -5.66}, "η_in_HSE06": 0.0}, {"nucleus": "¹⁷O", "count": 3, "place_Å": "0.73 -1.16 1.35", "from_the_nearest_atom_with_the_most_spin_Å": 1.39, "neighbours": "1 C at 1.39 Å and 3 Al at 1.97 to 2.16 Å", "spin_on_each_atom": {"HSE06": 0.067, "DD-PBE0": 0.066, "r²SCAN": 0.064, "PBEsol": 0.074}, "spin_in_its_sphere_in_HSE06": {"s": 0.002, "p": 0.041}, "isotropic_a_MHz": {"HSE06": -14.9, "DD-PBE0": -15.6, "r²SCAN": -22.1, "PBEsol": -11.0}, "core's_part_of_a_in_HSE06_MHz": 8.21, "axial_b_MHz": {"HSE06": -13.7, "DD-PBE0": -13.7, "r²SCAN": -13.7, "PBEsol": -13.4}, "principal_values_in_HSE06_MHz": [-42.4, -2.68, 0.23], "axis_of_b_in_HSE06": "-0.09 0.30 0.95", "quadrupole_coupling_eQVzz/h_MHz": {"HSE06": -9.06, "DD-PBE0": -9.15, "r²SCAN": -9.08, "PBEsol": -8.51}, "η_in_HSE06": 0.24}, {"nucleus": "²⁷Al", "count": 3, "place_Å": "-0.05 2.68 -0.08", "from_the_nearest_atom_with_the_most_spin_Å": 3.14, "neighbours": "6 O at 1.79 to 2.16 Å", "spin_on_each_atom": {"HSE06": 0.007, "DD-PBE0": 0.007, "r²SCAN": 0.007, "PBEsol": 0.009}, "spin_in_its_sphere_in_HSE06": {"s": 0.002, "p": 0.002, "d": 0.001}, "isotropic_a_MHz": {"HSE06": 15.2, "DD-PBE0": 14.0, "r²SCAN": 16.4, "PBEsol": 21.6}, "axial_b_MHz": {"HSE06": 1.45, "DD-PBE0": 1.4, "r²SCAN": 1.46, "PBEsol": 1.6}, "principal_values_in_HSE06_MHz": [18.1, 13.9, 13.7], "axis_of_b_in_HSE06": "-0.34 0.73 -0.59", "quadrupole_coupling_eQVzz/h_MHz": {"HSE06": 6.84, "DD-PBE0": 6.9, "r²SCAN": 6.55, "PBEsol": 6.57}, "η_in_HSE06": 0.55}, {"nucleus": "¹⁷O", "count": 3, "place_Å": "-0.93 1.41 3.51", "from_the_nearest_atom_with_the_most_spin_Å": 2.57, "neighbours": "4 Al at 1.84 to 1.97 Å", "spin_on_each_atom": {"HSE06": 0.018, "DD-PBE0": 0.017, "r²SCAN": 0.018, "PBEsol": 0.019}, "spin_in_its_sphere_in_HSE06": {"s": 0.001, "p": 0.01}, "isotropic_a_MHz": {"HSE06": -6.77, "DD-PBE0": -6.89, "r²SCAN": -7.91, "PBEsol": -6.35}, "core's_part_of_a_in_HSE06_MHz": 1.73, "axial_b_MHz": {"HSE06": -2.75, "DD-PBE0": -2.76, "r²SCAN": -2.98, "PBEsol": -2.78}, "principal_values_in_HSE06_MHz": [-12.3, -4.11, -3.93], "axis_of_b_in_HSE06": "-0.43 0.79 0.43", "quadrupole_coupling_eQVzz/h_MHz": {"HSE06": 2.49, "DD-PBE0": 2.5, "r²SCAN": 2.41, "PBEsol": 2.33}, "η_in_HSE06": 0.52}, {"nucleus": "²⁷Al", "count": 1, "place_Å": "0.00 0.00 4.33", "from_the_nearest_atom_with_the_most_spin_Å": 2.75, "neighbours": "6 O at 1.88 to 1.96 Å", "spin_on_each_atom": {"HSE06": 0.011, "DD-PBE0": 0.011, "r²SCAN": 0.009, "PBEsol": 0.013}, "spin_in_its_sphere_in_HSE06": {"s": -0.001, "d": 0.002}, "isotropic_a_MHz": {"HSE06": -6.8, "DD-PBE0": -7.32, "r²SCAN": -7.24, "PBEsol": -2.49}, "axial_b_MHz": {"HSE06": 1.58, "DD-PBE0": 1.55, "r²SCAN": 1.45, "PBEsol": 1.75}, "principal_values_in_HSE06_MHz": [-8.38, -8.38, -3.64], "axis_of_b_in_HSE06": "0.00 0.00 1.00", "quadrupole_coupling_eQVzz/h_MHz": {"HSE06": 1.84, "DD-PBE0": 1.88, "r²SCAN": 1.75, "PBEsol": 1.63}, "η_in_HSE06": 0.0}, {"nucleus": "²⁷Al", "count": 3, "place_Å": "-2.40 -1.42 2.67", "from_the_nearest_atom_with_the_most_spin_Å": 2.99, "neighbours": "6 O at 1.82 to 2.16 Å", "spin_on_each_atom": {"HSE06": 0.003, "DD-PBE0": 0.003, "r²SCAN": 0.003, "PBEsol": 0.004}, "spin_in_its_sphere_in_HSE06": {"s": 0.001, "p": 0.001, "d": 0.001}, "isotropic_a_MHz": {"HSE06": 5.71, "DD-PBE0": 5.31, "r²SCAN": 6.18, "PBEsol": 7.6}, "axial_b_MHz": {"HSE06": 1.17, "DD-PBE0": 1.14, "r²SCAN": 1.18, "PBEsol": 1.28}, "principal_values_in_HSE06_MHz": [8.05, 4.73, 4.36], "axis_of_b_in_HSE06": "0.67 0.62 -0.42", "quadrupole_coupling_eQVzz/h_MHz": {"HSE06": 5.03, "DD-PBE0": 5.07, "r²SCAN": 4.82, "PBEsol": 4.85}, "η_in_HSE06": 0.5}, {"nucleus": "²⁷Al", "count": 3, "place_Å": "-0.04 -2.77 2.19", "from_the_nearest_atom_with_the_most_spin_Å": 2.84, "neighbours": "6 O at 1.84 to 1.97 Å", "spin_on_each_atom": {"HSE06": 0.001, "DD-PBE0": 0.001, "r²SCAN": 0.001, "PBEsol": 0.002}, "isotropic_a_MHz": {"HSE06": 2.44, "DD-PBE0": 2.3, "r²SCAN": 2.49, "PBEsol": 2.86}, "axial_b_MHz": {"HSE06": 0.96, "DD-PBE0": 0.96, "r²SCAN": 0.96, "PBEsol": 0.96}, "principal_values_in_HSE06_MHz": [4.36, 1.52, 1.44], "axis_of_b_in_HSE06": "0.14 0.99 -0.02", "quadrupole_coupling_eQVzz/h_MHz": {"HSE06": 5.64, "DD-PBE0": 5.67, "r²SCAN": 5.43, "PBEsol": 5.52}, "η_in_HSE06": 0.43}], "agreement_between_methods": {"about": "Each is against HSE06. The overlap is 1 − Σ|s − s′|/Σ(|s| + |s′|) over all atoms, and is 1 where their spins are the same. The counts and the mean are over the shells above that have a principal value of 5 MHz or more in HSE06, and the mean is of the changes' sizes, in the principal value whose axis lies nearest to that of HSE06's largest.", "DD-PBE0": {"overlap_of_the_atoms'_spins": 0.99, "shells_with_the_same_sign_of_a": "6 of 6", "same_strongest_shell": true, "mean_change_in_the_largest_principal_value_percent": 4}, "r²SCAN": {"overlap_of_the_atoms'_spins": 0.99, "shells_with_the_same_sign_of_a": "6 of 6", "same_strongest_shell": true, "mean_change_in_the_largest_principal_value_percent": 10}, "PBEsol": {"overlap_of_the_atoms'_spins": 0.95, "shells_with_the_same_sign_of_a": "6 of 6", "same_strongest_shell": true, "mean_change_in_the_largest_principal_value_percent": 23}}, "host_crystal": {"space_group": "R-3c", "primitive_cell_Å": ["-4.7596 0.0000 0.0000", "2.3798 -4.1219 0.0000", "-2.3798 1.3740 4.3321"], "supercell_matrix": [[-2, -3, -1], [0, 2, -1], [3, 0, -1]], "nearest_image_Å": 12.7}, "run_times": ["a rough start in PBEsol or PBEsol+U, an HSE06 relaxation, and the couplings in HSE06 and then in the three other methods, in VASP (190 atoms): 3,184 s on 16 vCPUs (Intel Xeon)."]}